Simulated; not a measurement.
{"formula": "Ra3Zr2S7", "space_group": "I4/mmm", "property": "spin–orbit splittings at the band edges", "method": {"name": "r²SCAN with spin–orbit coupling", "program": "dft", "known_error": "In our tests on 11 semiconductors with no atom heavier than tellurium, r²SCAN's split-off energies were typically 5% under the measured ones (in Carrier and Wei, arXiv:cond-mat/0403409), while its gaps are usually too narrow, and its spin splittings have had only one test against measurement (Sakano et al., arXiv:1205.3005)."}, "notes": ["The bands, and so the gap, were made self-consistent with spin–orbit coupling, with no atom moved.", "The crystal has an inversion, which with time reversal keeps every level twofold, so no band's spins are split.", "Coordinates of k are in the reciprocal axes of the conventional cell.", "The remaining notes are on the crystal's structure and ground state.", "Nearly all the compounds of Ra from which the hull is built are copies of like elements' compounds, so a missing competing phase is likelier than usual."], "caution": "The crystal's structure or ground state is in some doubt; see the notes after the results.", "structure": {"cell": {"a": 5.023, "c": 26.119}, "sites": [["Ra", "2a", 0, 0, 0], ["Ra", "4e", 0, 0, 0.1816], ["Zr", "4e", 0, 0, 0.4014], ["S", "2b", 0, 0, 0.5], ["S", "4e", 0, 0, 0.3043], ["S", "8g", 0, 0.5, 0.0952]], "relaxed_in": "r²SCAN+rVV10", "starting_structure": "a guess, made by putting other elements into another crystal's structure, with its cell estimated from like compounds, by learned potentials and a fit to DFT's volumes"}, "values": {"r²SCAN_gap_without_the_coupling_eV": 0.92, "r²SCAN_gap_with_the_coupling_eV": 0.91, "valence_top_at": "zone-boundary point k = (0.5, 0.5, 0)", "conduction_bottom_at": "Γ", "valence_spin_splitting_meV": 0, "valence_spin_splitting_coefficient_α_eV_Å": 0, "conduction_spin_splitting_meV": 0, "conduction_spin_splitting_coefficient_α_eV_Å": 0}, "ground_state": {"method": "r²SCAN+rVV10", "program": "dft", "energy_above_hull_meV_per_atom": 0, "magnetic_order": "none"}, "notes_on_the_results": {"notes": ["Without the coupling, neither edge is a threefold level that lies clear of the other bands, so no split-off energy is given.", "The remaining notes are on the crystal's structure and ground state.", "At its size, the gap in r²SCAN+rVV10 is typically 20 to 40% too narrow, by our tests, and can be under half the real one."]}, "run_times": {"this_property": ["r²SCAN single point, 2 runs (12 atoms): 5 s (25 k-points) and 12 s (128 k-points) on 4 vCPUs (AMD EPYC).", "r²SCAN single point with band energies (12 atoms, 72 k-points, bands at 56 k-points): 10 s on 16 vCPUs (Intel Xeon).", "r²SCAN single point with band energies (12 atoms, 72 k-points, bands at 20 k-points): 33 s on 4 vCPUs (Intel Xeon).", "r²SCAN+SOC single point with band energies (12 atoms, 49 k-points, with a search for the band edges over many further k-points): 3.5 min on 16 vCPUs (Intel Xeon).", "Together these used 61 vCPU-minutes."]}}